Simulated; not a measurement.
{"formula": "Ca3PdAg", "space_group": "P2_1/c", "property": "electric field gradients and quadrupole couplings", "method": {"name": "r²SCAN", "program": "our DFT code", "known_error": "In our tests on 74 crystals, 83 quadrupole couplings of various elements lay typically 10% from the measured ones, and within 25% four times in five, though small ones can be far off."}, "notes": ["The gradients are for atoms at rest. Vzz is the tensor's principal value of largest size. A coupling is the size of eQVzz/h, for the isotope's tabulated quadrupole moment Q (Stone, IAEA, INDC(NDS)-0833, 2021). A site's number counts its element's sites in the structure's order.", "The gradient at Pd is what is left of large parts that cancel. In our repeats of gradients over 0.3 × 10²¹ V/m² that passed our other checks, our DFT code's and VASP's sizes differed by over a quarter at 3 of 36 sites of Pd and 12 of 55 of Pt."], "caution": "Some of these results are doubtful; see the notes after them.", "structure": {"cell": {"a": 9.172, "b": 7.628, "c": 8.377, "beta": 106.24}, "sites": [["Ca", "4e", 0.0463, 0.0083, 0.2139], ["Ca", "4e", 0.2723, 0.6553, 0.1028], ["Ca", "4e", 0.3459, 0.1829, 0.976], ["Pd", "4e", 0.0658, 0.172, 0.5305], ["Ag", "4e", 0.4217, 0.5378, 0.8219]], "relaxed_in": "r²SCAN", "starting_structure": "a calculated one from the Alexandria database"}, "values": {"sites": {"Ca1": {"Vzz_1e21_V_per_m2": 2.12, "asymmetry": 0.41, "Vzz_axis": "at 87° to its shortest bond (to Pd)", "isotope": "43Ca", "quadrupole_coupling_size_MHz": 2.09, "highest_NQR_line_MHz": 0.44}, "Ca2": {"Vzz_1e21_V_per_m2": 1.58, "asymmetry": 0.92, "Vzz_axis": "at 77° to its shortest bond (to Pd)", "isotope": "43Ca", "quadrupole_coupling_size_MHz": 1.56, "highest_NQR_line_MHz": 0.303}, "Ca3": {"Vzz_1e21_V_per_m2": 0.83, "asymmetry": 0.66, "Vzz_axis": "at 87° to its shortest bond (to Pd)", "isotope": "43Ca", "quadrupole_coupling_size_MHz": 0.821, "highest_NQR_line_MHz": 0.168}, "Pd": {"Vzz_1e21_V_per_m2": 5.97, "asymmetry": 0.74, "isotope": "105Pd", "quadrupole_coupling_size_MHz": 95.2, "highest_NQR_line_MHz": 26.3}, "Ag": {"Vzz_1e21_V_per_m2": -5.23, "asymmetry": 0.42}}}, "ground_state": {"method": "r²SCAN", "program": "our DFT code", "energy_above_hull_meV_per_atom": 36, "magnetic_order": "none"}, "notes_on_the_results": {"notes": ["At Pd and Ag, a coarser mesh of k-points may change the gradient by up to a quarter, or by 0.04 × 10²¹ V/m² where it is small.", "Where the asymmetry is near 1, Vzz's sign and axis say little."]}, "run_times": {"this_property": ["Our DFT code, r²SCAN single point with electric field gradients, 2 runs (20 atoms): 43 s (168 k-points) and 48 s (336 k-points) on 16 vCPUs (Intel Xeon)."]}}